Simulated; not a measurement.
{"formula": "NiZn2Ga", "space_group": "P6_3/mmc", "property": "Bader charges", "method": {"name": "r²SCAN, with Bader's analysis of the density", "program": "our DFT code", "known_error": "In our tests on over 100 crystals, our DFT code's and VASP's mean charges of an element differed by 0.01 e in the median, and by about 0.3 e at most, in perchlorates, where our DFT code's match a calculation with all the electrons."}, "notes": ["A Bader charge is not an oxidation state: in a salt it's usually smaller, and in an alloy it also counts how the atoms share the space.", "Our own script averages the atoms' charges, and gives any maximum of the density on a bond between two like atoms of a non-metal or metalloid to those atoms.", "Electrons between the atoms, as in an electride, count as an atom's unless the density has a maximum there."], "values": {"mean_charges_e": {"Ni": -0.58, "Zn": 0.2, "Ga": 0.18}, "mean_basin_volumes_Å3": {"Ni": 13.5, "Zn": 13.3, "Ga": 14.7}}, "structure": {"cell": {"a": 4.064, "c": 7.661}, "sites": [["Ni", "2c", "1/3", "2/3", 0.25], ["Zn", "4f", "1/3", "2/3", 0.5759], ["Ga", "2b", 0, 0, 0.25]], "relaxed_in": "r²SCAN", "starting_structure": "a calculated one from the Alexandria database"}, "ground_state": {"method": "r²SCAN", "program": "our DFT code", "energy_above_hull_meV_per_atom": 37, "magnetic_order": "none"}, "run_times": {"this_property": ["Our DFT code, r²SCAN single point with Bader charges (8 atoms, 1,008 k-points): 22 s on 4 vCPUs (AMD EPYC)."]}}